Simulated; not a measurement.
{"material": "amorphous SiO₂/largely crystalline HfO₂ with an oxide layer of 75% Zr and 25% Y", "family": "dipole layers between amorphous silica and largely crystalline hafnia", "design": {"dopant": "Y", "codopant": "Zr", "share": 75}, "added_cations_1e14_per_cm2": {"Y": 1.81, "Zr": 5.44}, "method": "Learned potentials made this structure. NEP89 quenched the two films, and PET-MAD relaxed them, and then, with every mass set to 25 u, melted the middle of the stack at 5000 K, held it at 3200 K for 4.5 ps, cooled it to 1400 K in 9 ps and then to 100 K, and relaxed it. r²SCAN at 500 eV (PAW, Γ point, dipole correction) then relaxed it for up to 12 steps, towards 0.12 eV/Å. Atoms tagged 0 stayed where the potentials put them, and those tagged 2 moved as one body. The undoped stacks' and crystalline oxides' values were calculated beforehand in the DFT code, with the same PAW files. A threshold shift is the vacuum step of a blank, which is the same stack with a layer of HfO₂, less this stack's.", "check_against_measurements": "This method missed its check: for six elements, differences between mean shifts were 0.32 V off, where 0.25 was allowed and predicting no change gives 0.44. That supports a large change's direction, and not its size. The other quantities are unchecked. Measured with Y alone, in other stacks: −0.14 V for 0.1 nm of its oxide, and −0.22 V for 0.7 nm (Zheng et al., IEEE Transactions on Electron Devices, 2022). No measured shift was compared for Zr.", "limits": "There is no silicon channel, gate metal or fixed charge, and the layer was put at the interface by hand. The potentials have no explicit long-range electrostatics. PET-MAD's energies favour large dipoles more than r²SCAN's do, so it probably exaggerates differences between layers. The slab's free faces can set its gap. The melt's height is fixed by an assumed volume for each oxide, which the added thickness mostly repeats.", "note": "This is one small glass. Its step scatters from glass to glass by 0.6 to 1.2 V, depending on the layer, so only the mean of many is a prediction. A state's shares are as the DFT code divides it among the atoms, and another division would give other shares.", "zero_of_the_shifts": "The blank only adds HfO₂ to HfO₂, which should shift nothing, yet its vacuum step lies 0.26 ± 0.05 V from that of the stack with no layer, for an unknown cause. So the zero of these shifts is unsure by about that much, and those from the blank were mostly more negative than the measured ones. This layer's mean shift is negative from the blank and positive from the stack with no layer, so the calculation doesn't show which way it moves a threshold.", "threshold_shift_of_all_cells_V": {"mean": -0.12, "standard_error": 0.061, "cells": 127, "mean_from_the_stack_with_no_layer": 0.141}, "r2SCAN": {"vacuum_step_hafnia_less_silica_eV": -0.658, "slab_gap_eV": 3.656, "highest_filled_state_shares": {"O": 0.96, "Si": 0.0, "Hf": 0.04, "Zr": 0.0, "Y": 0.0}, "lowest_empty_state_shares": {"O": 0.4, "Si": 0.01, "Hf": 0.46, "Zr": 0.11, "Y": 0.01}, "threshold_shift_V": -0.637, "largest_force_left_eV_per_angstrom": 0.076, "dopants": {"Y": {"effective_coordination_number": 5.68, "oxygen_bond_angstrom": 2.33, "share_of_its_oxygens_on_Si": 0.3, "share_of_its_oxygens_on_Hf": 0.5}, "Zr": {"effective_coordination_number": 5.17, "oxygen_bond_angstrom": 2.076, "share_of_its_oxygens_on_Si": 0.28, "share_of_its_oxygens_on_Hf": 0.68}}, "Si_O_Si_bridges": 42, "oxygens_on_one_Si": 12, "O_O_bonds": 0}, "structure_from_the_learned_potentials": {"cell_angstrom": [10.5, 10.5, 29.0], "elements": "O O Si O O O O Si O O O Si O O O Si O Si Si O O O O O O O Si O Si Si O O O Si O O Si O Si O Si O O O O Si O O Si O Si O O O O Si O O Si O O Si Si O O Si Si O Si Si O O O O Hf O O O O O O O O O Hf Hf O Hf Hf O O Hf O Hf O O O Hf O Hf Hf O O O O O O Hf Hf O O O Hf Hf O O Hf O Hf O O Hf O O O Hf O O O O Hf Hf O Hf O O O Hf O O O O Hf Hf O Zr Zr Zr O O Y Zr O O Zr O O Zr O O O O O O O Y O", "tags": "10001001100001100100101100100110101011111001100111110011100001001111001122121112221222121112211211212121222122111212121122221221111222112111212111111111111111111111111", "positions_angstrom": [[6.466, 9.006, 9.859], [10.329, 9.98, 5.388], [3.38, 1.358, 6.091], [6.757, 5.049, 8.285], [0.712, 9.369, 9.927], [6.169, 8.656, 5.588], [4.841, 9.188, 7.77], [3.81, 8.913, 11.678], [8.427, 1.522, 14.93], [3.032, 5.545, 5.163], [8.821, 7.913, 5.464], [7.364, 7.682, 6.131], [7.902, 3.769, 6.316], [8.798, 6.737, 12.683], [3.459, 1.838, 10.378], [0.332, 0.782, 6.206], [10.494, 8.426, 7.496], [4.331, 2.023, 9.032], [10.331, 9.633, 8.586], [9.469, 2.91, 8.312], [0.975, 3.641, 12.616], [4.723, 3.605, 8.912], [5.026, 5.8, 10.368], [5.479, 0.861, 9.207], [10.488, 4.592, 6.608], [1.016, 7.548, 5.197], [10.092, 3.766, 9.594], [3.54, 8.05, 5.825], [9.413, 3.357, 6.752], [4.766, 6.026, 11.977], [1.622, 1.016, 11.93], [0.295, 0.471, 7.81], [0.012, 2.494, 10.469], [10.304, 8.426, 5.866], [0.327, 7.032, 11.188], [1.853, 0.997, 5.771], [0.765, 8.61, 11.351], [7.744, 6.553, 15.845], [3.208, 1.253, 11.85], [6.712, 3.89, 10.738], [0.531, 2.22, 11.947], [9.912, 2.078, 5.884], [6.963, 6.157, 5.828], [9.322, 4.923, 10.464], [0.895, 4.594, 9.075], [3.625, 4.202, 5.929], [1.872, 6.428, 7.328], [2.286, 8.469, 11.931], [7.798, 8.418, 9.186], [3.956, 9.235, 10.113], [5.836, 4.604, 9.571], [8.382, 7.286, 10.148], [3.558, 1.579, 7.698], [3.666, 2.724, 5.24], [4.67, 2.714, 18.143], [5.2, 9.753, 9.214], [3.488, 5.333, 12.634], [4.324, 0.111, 5.624], [2.386, 6.914, 5.845], [5.187, 4.408, 6.297], [7.48, 7.823, 7.731], [9.3, 6.412, 11.16], [4.714, 9.126, 6.169], [2.556, 3.998, 7.153], [10.383, 9.187, 12.583], [6.928, 3.996, 12.373], [5.46, 1.387, 17.793], [9.822, 1.674, 12.854], [6.7, 4.818, 6.674], [1.29, 4.928, 7.564], [8.442, 4.033, 12.85], [8.792, 9.688, 9.05], [6.342, 5.613, 23.773], [1.092, 8.367, 22.012], [1.026, 0.138, 19.64], [1.084, 5.64, 21.821], [5.3, 7.251, 19.283], [2.301, 7.941, 15.241], [5.505, 5.367, 17.573], [4.596, 8.369, 22.0], [4.595, 0.394, 21.815], [6.342, 0.363, 23.768], [0.068, 0.08, 15.384], [2.84, 5.615, 23.767], [9.845, 9.487, 22.31], [8.09, 1.65, 23.405], [2.956, 4.241, 20.234], [8.091, 6.899, 23.402], [1.933, 6.663, 16.91], [8.271, 3.832, 18.085], [8.065, 3.928, 15.567], [4.592, 1.652, 23.399], [4.591, 3.118, 22.01], [4.44, 9.054, 19.366], [9.14, 0.655, 17.723], [9.842, 8.052, 23.837], [6.296, 4.422, 20.162], [7.955, 10.278, 19.313], [6.34, 8.055, 23.824], [4.616, 5.386, 19.65], [4.592, 6.904, 23.394], [9.798, 9.732, 20.056], [6.34, 2.804, 23.834], [0.054, 7.46, 16.546], [1.088, 3.115, 22.009], [9.839, 5.61, 23.773], [8.098, 8.364, 22.012], [9.187, 5.268, 16.656], [9.837, 4.234, 22.302], [9.839, 2.802, 23.83], [6.258, 9.592, 20.123], [10.004, 4.283, 20.168], [6.608, 7.133, 17.343], [2.838, 4.235, 22.302], [1.116, 10.126, 17.689], [2.845, 8.054, 23.823], [3.961, 4.154, 16.886], [9.845, 0.362, 23.781], [8.08, 2.236, 16.846], [0.499, 5.328, 17.784], [2.839, 2.803, 23.829], [2.845, 9.487, 22.298], [8.098, 0.388, 21.824], [4.593, 5.639, 21.817], [8.254, 6.386, 18.389], [1.09, 1.651, 23.401], [2.846, 0.363, 23.766], [0.862, 1.988, 19.076], [3.037, 5.507, 18.234], [3.259, 8.159, 17.748], [8.197, 4.945, 19.698], [6.342, 4.236, 22.304], [8.088, 3.111, 22.01], [1.089, 6.901, 23.401], [10.045, 2.946, 16.533], [5.545, 8.106, 15.785], [8.089, 5.638, 21.82], [1.323, 3.986, 19.078], [7.781, 8.938, 17.816], [2.725, 9.613, 20.154], [1.087, 0.392, 21.82], [6.089, 1.581, 16.265], [6.348, 9.487, 22.299], [9.602, 3.301, 14.302], [8.976, 8.67, 14.89], [3.777, 9.064, 15.983], [5.156, 1.679, 14.353], [2.578, 3.952, 13.922], [4.786, 7.702, 12.256], [4.319, 3.34, 15.089], [0.086, 7.347, 14.146], [1.005, 1.656, 16.613], [2.256, 3.119, 17.382], [6.146, 5.483, 12.743], [9.012, 10.463, 13.756], [4.063, 10.413, 12.328], [3.603, 2.333, 12.972], [9.794, 9.358, 16.749], [7.207, 9.791, 13.35], [3.84, 0.34, 15.151], [1.374, 2.568, 14.851], [6.242, 2.707, 13.05], [4.677, 10.445, 17.888], [10.303, 5.236, 14.876], [6.877, 1.385, 18.609], [7.105, 7.69, 13.93], [2.687, 5.28, 15.603]]}, "structure_after_r2SCAN": {"cell_angstrom": [10.5, 10.5, 29.0], "elements": "O O Si O O O O Si O O O Si O O O Si O Si Si O O O O O O O Si O Si Si O O O Si O O Si O Si O Si O O O O Si O O Si O Si O O O O Si O O Si O O Si Si O O Si Si O Si Si O O O O Hf O O O O O O O O O Hf Hf O Hf Hf O O Hf O Hf O O O Hf O Hf Hf O O O O O O Hf Hf O O O Hf Hf O O Hf O Hf O O Hf O O O Hf O O O O Hf Hf O Hf O O O Hf O O O O Hf Hf O Zr Zr Zr O O Y Zr O O Zr O O Zr O O O O O O O Y O", "tags": "10001001100001100100101100100110101011111001100111110011100001001111001122121112221222121112211211212121222122111212121122221221111222112111212111111111111111111111111", "positions_angstrom": [[6.465, 8.999, 9.862], [10.329, 9.98, 5.388], [3.38, 1.358, 6.091], [6.757, 5.049, 8.285], [0.704, 9.326, 9.916], [6.169, 8.656, 5.588], [4.841, 9.188, 7.77], [3.768, 8.83, 11.649], [8.298, 1.392, 14.843], [3.032, 5.545, 5.163], [8.821, 7.913, 5.464], [7.364, 7.682, 6.131], [7.902, 3.769, 6.316], [8.744, 6.636, 12.645], [3.388, 1.831, 10.349], [0.332, 0.782, 6.206], [10.494, 8.426, 7.496], [4.312, 2.023, 9.042], [10.331, 9.633, 8.586], [9.469, 2.91, 8.312], [0.896, 3.513, 12.585], [4.723, 3.605, 8.912], [5.0, 5.775, 10.364], [5.433, 0.836, 9.253], [10.488, 4.592, 6.608], [1.016, 7.548, 5.197], [10.1, 3.737, 9.591], [3.54, 8.05, 5.825], [9.413, 3.357, 6.752], [4.694, 5.94, 11.973], [1.563, 0.899, 11.865], [0.295, 0.471, 7.81], [0.004, 2.432, 10.421], [10.304, 8.426, 5.866], [0.301, 6.969, 11.164], [1.853, 0.997, 5.771], [0.726, 8.55, 11.335], [7.627, 6.383, 15.799], [3.143, 1.172, 11.792], [6.689, 3.855, 10.715], [0.462, 2.097, 11.906], [9.912, 2.078, 5.884], [6.963, 6.157, 5.828], [9.301, 4.877, 10.441], [0.9, 4.576, 9.073], [3.625, 4.202, 5.929], [1.872, 6.428, 7.328], [2.242, 8.418, 11.915], [7.795, 8.416, 9.186], [3.937, 9.122, 10.08], [5.83, 4.6, 9.566], [8.382, 7.263, 10.118], [3.558, 1.579, 7.698], [3.666, 2.724, 5.24], [4.542, 2.503, 18.08], [5.179, 9.723, 9.229], [3.419, 5.22, 12.599], [4.324, 0.111, 5.624], [2.386, 6.914, 5.845], [5.187, 4.408, 6.297], [7.48, 7.823, 7.731], [9.269, 6.361, 11.132], [4.714, 9.126, 6.169], [2.556, 3.998, 7.153], [10.303, 9.097, 12.538], [6.854, 3.907, 12.356], [5.345, 1.184, 17.723], [9.739, 1.539, 12.78], [6.7, 4.818, 6.674], [1.29, 4.928, 7.564], [8.372, 3.923, 12.813], [8.79, 9.689, 9.048], [6.209, 5.342, 23.68], [0.959, 8.095, 21.92], [0.906, -0.083, 19.564], [0.951, 5.368, 21.728], [5.145, 7.032, 19.214], [2.191, 7.742, 15.162], [5.39, 5.156, 17.508], [4.463, 8.097, 21.908], [4.461, 0.122, 21.723], [6.209, 0.091, 23.676], [-0.08, -0.072, 15.325], [2.706, 5.343, 23.674], [9.712, 9.215, 22.217], [7.957, 1.378, 23.312], [2.838, 3.979, 20.144], [7.958, 6.627, 23.31], [1.819, 6.468, 16.855], [8.142, 3.639, 17.998], [7.977, 3.767, 15.504], [4.459, 1.38, 23.306], [4.458, 2.846, 21.917], [4.312, 8.847, 19.283], [9.012, 0.466, 17.66], [9.709, 7.78, 23.744], [6.172, 4.184, 20.08], [7.829, 10.071, 19.249], [6.207, 7.783, 23.732], [4.492, 5.146, 19.577], [4.459, 6.632, 23.301], [9.681, 9.504, 19.96], [6.207, 2.532, 23.741], [-0.053, 7.292, 16.486], [0.955, 2.843, 21.917], [9.706, 5.338, 23.68], [7.965, 8.092, 21.919], [9.067, 5.104, 16.603], [9.704, 3.962, 22.21], [9.705, 2.53, 23.737], [6.144, 9.35, 20.035], [9.861, 4.033, 20.081], [6.48, 6.93, 17.298], [2.705, 3.964, 22.21], [0.998, 9.935, 17.596], [2.712, 7.782, 23.731], [3.84, 3.946, 16.834], [9.712, 0.09, 23.689], [7.968, 2.048, 16.778], [0.379, 5.141, 17.723], [2.706, 2.532, 23.737], [2.712, 9.215, 22.206], [7.964, 0.116, 21.732], [4.46, 5.367, 21.724], [8.124, 6.185, 18.342], [0.957, 1.379, 23.309], [2.713, 0.091, 23.674], [0.756, 1.767, 19.012], [2.904, 5.313, 18.176], [3.14, 7.966, 17.662], [8.062, 4.721, 19.621], [6.209, 3.964, 22.211], [7.955, 2.839, 21.917], [0.956, 6.629, 23.308], [9.934, 2.747, 16.476], [5.433, 7.91, 15.747], [7.956, 5.367, 21.728], [1.191, 3.783, 19.012], [7.677, 8.729, 17.744], [2.586, 9.365, 20.064], [0.954, 0.12, 21.728], [5.981, 1.388, 16.201], [6.215, 9.215, 22.206], [9.52, 3.159, 14.253], [8.879, 8.515, 14.83], [3.665, 8.871, 15.897], [5.096, 1.505, 14.279], [2.496, 3.807, 13.891], [4.711, 7.614, 12.263], [4.229, 3.151, 15.054], [0.015, 7.206, 14.108], [0.891, 1.464, 16.56], [2.128, 2.934, 17.324], [6.07, 5.391, 12.745], [8.907, 10.33, 13.708], [4.035, 10.349, 12.242], [3.527, 2.215, 12.941], [9.664, 9.174, 16.696], [7.078, 9.667, 13.375], [3.794, 0.134, 15.033], [1.279, 2.412, 14.797], [6.144, 2.611, 12.985], [4.562, 10.241, 17.802], [10.213, 5.093, 14.832], [6.75, 1.174, 18.549], [7.011, 7.552, 13.927], [2.589, 5.097, 15.551]]}, "run_times": ["melt and quench of 2 cells with the learned potential PET-MAD, 64 runs (167 atoms): 2,131 to 6,857 s each on 4 vCPUs (AMD EPYC, Intel Xeon).", "r²SCAN relaxation, 127 runs (167 atoms): 118 to 1,053 s each on 16 vCPUs (AMD EPYC, Intel Xeon).", "HSE06 single point, 4 runs (167 atoms): 379 to 1,100 s each on 16 vCPUs (AMD EPYC)."]}